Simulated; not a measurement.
{"formula": "Pt0.762Hf0.238Se2", "space_group": "P-3m1", "property": "random alloy", "of": {"alloy": "Pt1-xHfxSe2", "x": 0.238}, "method": {"name": "r²SCAN+rVV10 on a special quasirandom cell of 63 atoms, at 0 K and without the entropy of mixing; the gap is HSE06's without spin–orbit coupling, from that cell's highest filled level to its lowest empty one", "program": "The DFT code, and icet 4.0 for the arrangement", "known_error": "In our tests on nine compounds of Pd, Pt or Ir without moments, none an oxide, fluoride or chloride, HSE06 missed the measured gap by 0.3 eV on average, either way."}, "notes": ["The gap is that of one small arrangement, whose outermost levels may lie on a few atoms, so it can differ in a larger cell.", "Spin–orbit coupling is left out, which may narrow the gap.", "The distances are means over each shared site's 6 nearest atoms.", "The formation energy is relative to fcc Pt, hcp Hf and trigonal Se.", "Our list of phases has no other structure of this formula, so none was compared."], "structure": {"cell": {"a": 3.671, "c": 5.884}, "sites": [[{"Pt": 0.762, "Hf": 0.238}, "1a", 0, 0, 0], ["Se", "2d", "1/3", "2/3", 0.2411]], "relaxed_in": "r²SCAN+rVV10", "starting_structure": "one between the relaxed PtSe2 and HfSe2, both begun in the structure of PtSe2, which is a measured one from the Crystallography Open Database"}, "values": {"band_gap_eV": 0.94, "mixing_energy_meV_per_atom": 39.3, "interaction_parameter_eV_per_shared_site": 0.65, "formation_energy_eV_per_atom": -0.666, "density_g_per_cm3": 8.44, "volume_Å3_per_atom": 22.89, "volume_above_vegards_law_percent": 3.5, "mean_nearest_neighbour_distances_Å": {"Pt–Se": 2.52, "Hf–Se": 2.67}}, "ground_state": {"method": "r²SCAN+rVV10", "program": "dft", "energy_above_hull_meV_per_atom": 39}, "notes_on_the_results": {"notes": ["Neither end member was found to have moments, and the cell was calculated without spin. Another cell, which was started with parallel spins on Pt, gave a mixing energy of 39.3 meV per atom, at x = 0.238.", "The structure is the supercell's average, in PtSe2's symmetry, and the atoms lie up to 0.29 Å from its sites. A learned potential took the relaxation's first steps, and DFT finished it."]}, "run_times": {"this_property": ["r²SCAN+rVV10 single point, 8 runs (3 atoms): from 4 s (700 k-points, light settings) to 9 s (144 k-points, spin-polarised) on 4 vCPUs, summing to 52 s.", "r²SCAN+rVV10 single point, 2 runs (63 atoms, 80 k-points): 5.0 to 6.0 min each on 16 vCPUs (AMD EPYC).", "r²SCAN+rVV10 relaxation, 7 runs (3 atoms): from 6 s (144 k-points, 5 steps) to 38 s (3,888 k-points, 6 steps) on 4 vCPUs, summing to 1.8 min.", "r²SCAN+rVV10 relaxation, 3 runs (63 atoms, 36 k-points): from 3.6 min (5 steps) to 9.6 min (spin-polarised, 4 steps) on 16 vCPUs (AMD EPYC), summing to 22 min.", "r²SCAN+rVV10 single point with band energies, 6 runs (3 atoms): from 6 s (864 k-points, bands at 14 k-points) to 18 s (864 k-points, bands at 1,251 k-points) on 4 vCPUs, summing to 62 s.", "r²SCAN+rVV10 single point with band energies, 3 runs (63 atoms, 18 k-points): from 4.5 min (bands at 47 k-points) to 11 min (bands at 95 k-points) on 16 vCPUs (AMD EPYC), summing to 22 min.", "r²SCAN+rVV10 single point with density of states (3 atoms, 2,673 k-points): 13 s on 4 vCPUs (Intel Xeon 6975P-C).", "r²SCAN+rVV10+SOC single point with density of states (3 atoms, 2,673 k-points): 25 s on 4 vCPUs (Intel Xeon 6975P-C).", "r²SCAN+rVV10+SOC single point with band energies (3 atoms, 2,673 k-points, bands at 11 k-points): 55 s on 4 vCPUs (Intel Xeon Platinum 8259CL).", "The learned potential PET-MAD, first guess at the structure, which DFT may not use (3 atoms): 10 s on 4 vCPUs (AMD EPYC).", "The learned potential PET-OMat, relaxations of the shaken end members, with the choice of their supercell (63 atoms): 27 s on 4 vCPUs (Intel Xeon).", "icet and the learned potential PET-OMat, search for a special quasirandom structure, and its relaxation to start DFT from (63 atoms): 61 s on 4 vCPUs (Intel Xeon).", "r²SCAN+rVV10 relaxation, unconverged, 2 runs (63 atoms, 36 k-points, 6 steps): 7.3 min and 15 min (spin-polarised) on 16 vCPUs (AMD EPYC).", "HSE06 single point with band energies (63 atoms, 4 k-points, bands at 3 k-points): 5.8 min on 32 vCPUs (AMD EPYC).", "HSE06 single point (63 atoms, 4 k-points): 32 min on 32 vCPUs (AMD EPYC).", "Together these used 42 vCPU-hours.", "Of these, the runs added for a random alloy's supercell (methods run: r²SCAN+rVV10, a learned potential, HSE06) used 42 vCPU-hours.", "A calculation may also rest on runs that weren't added for it.", "Its runs, timed or not, include those on its pure end members."]}}